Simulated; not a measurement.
{"formula": "ScMg4Au5", "space_group": "P4/mmm", "property": "relaxed structure and formation energy", "method": {"name": "r²SCAN", "program": "our DFT code", "known_error": "On alloys and other crystals with few anions or none in our tests, it missed measured formation enthalpies by 0.05 eV per atom and volumes by 1.5% on average. Its competing phases and elements may have used any of our builds. Put on one zero, their energies agreed within 0.13 meV per atom in nine of ten, but about one magnetic run in fifty ended in another state."}, "notes": ["A learned potential took the relaxation's first steps, and DFT finished it. No distortion of lower symmetry was looked for, except any that an order of spins or orbitals brings, so the crystal may be unstable against one.", "The values with spin–orbit coupling rest on a further run, with no atom moved. All the others leave it out. In our tests on six compounds, our DFT code and VASP differed by 0.01 eV per atom on average in the coupling's effect on the formation energy.", "The hull is built from a list of measured and predicted phases of these elements, in the same method. Most of those were relaxed by a learned potential and then loosely by DFT, which in a few left the potential's cell as it was.", "In our tests the cohesive energies of 22 transition metals missed by 0.4 eV per atom on average, and a compound carries its elements' errors in proportion.", "The states at the Fermi level are averaged over about 0.1 eV.", "A label such as Mg1 counts that element's sites, in the structure's order.", "The formation energy is relative to hcp Sc (ferromagnetic in r²SCAN, unlike the real metal; the moments lower that metal by about 40 meV per Sc atom), hcp Mg and fcc Au.", "Our list of phases has no other structure of this formula, so none was compared."], "structure": {"cell": {"a": 3.287, "c": 16.572}, "sites": [["Sc", "1a", 0, 0, 0], ["Mg", "2g", 0, 0, 0.2054], ["Mg", "2g", 0, 0, 0.4024], ["Au", "1d", 0.5, 0.5, 0.5], ["Au", "2h", 0.5, 0.5, 0.1038], ["Au", "2h", 0.5, 0.5, 0.3044]], "relaxed_in": "r²SCAN", "before_relaxation": {"source": "a calculated one from the Alexandria database", "space_group": "P4/mmm", "cell": {"a": 3.356, "c": 16.351}, "sites": [["Sc", "1a", 0, 0, 0], ["Mg", "2g", 0, 0, 0.2048], ["Mg", "2g", 0, 0, 0.4018], ["Au", "1d", 0.5, 0.5, 0.5], ["Au", "2h", 0.5, 0.5, 0.1032], ["Au", "2h", 0.5, 0.5, 0.3037]]}}, "values": {"formation_energy_eV_per_atom": -0.667, "energy_above_hull_meV_per_atom": 11, "cohesive_energy_eV_per_atom": 3.47, "band_gap_eV": 0.0, "states_at_fermi_level_per_eV_per_atom": 0.35, "unenhanced_sommerfeld_coefficient_mJ_per_K2_per_mol_of_atoms": 0.82, "density_g_per_cm3": 10.45, "volume_Å3_per_atom": 17.9, "magnetic_order": "none", "formation_energy_with_spin_orbit_eV_per_atom": -0.679, "band_gap_with_spin_orbit_eV": 0.0, "states_at_fermi_level_with_spin_orbit_per_eV_per_atom": 0.35, "dimensions_of_bonding": 3, "is_polar": false, "nearest_neighbours_Å": {"Mg–Au": 2.83, "Sc–Au": 2.89}, "neighbours": {"Sc": "8 Au at 2.89 Å and 4 Sc at 3.29 Å", "Mg1": "8 Au (4 at 2.84 and 4 at 2.87 Å) and 5 Mg (1 at 3.26 and 4 at 3.29 Å)", "Mg2": "8 Au (4 at 2.83 and 4 at 2.84 Å) and 6 Mg (1 at 3.24, 1 at 3.26 and 4 at 3.29 Å)", "Au1": "8 Mg at 2.83 Å and 6 Au (2 at 3.24 and 4 at 3.29 Å)", "Au2": "4 Mg at 2.87 Å, 4 Sc at 2.89 Å and 5 Au (4 at 3.29 and 1 at 3.32 Å)", "Au3": "8 Mg at 2.84 Å and 6 Au (1 at 3.24, 4 at 3.29 and 1 at 3.32 Å)"}, "shortest_distances_of_other_pairs_Å": {"Sc–Mg": 3.4}, "lowest_mixture_of_other_formulas": [{"formula": "MgAu", "space_group": "Pm-3m", "share_of_atoms": 0.6, "formation_energy_eV_per_atom": -0.61, "structure_is_from": "the Materials Project"}, {"formula": "ScMgAu2", "space_group": "Fm-3m", "share_of_atoms": 0.4, "formation_energy_eV_per_atom": -0.781, "structure_is_from": "the Materials Project"}], "energy_above_that_mixture_meV_per_atom": 11}, "notes_on_the_results": {"notes": ["The relaxed crystal is itself among the listed phases, one from Alexandria.", "No lower state came from starting with parallel or opposed spins."]}, "run_times": {"relaxation_and_ground_state": ["The learned potential PET-MAD, first guess at the structure, which DFT may not use (10 atoms): 12 s on 4 vCPUs (AMD EPYC).", "Our DFT code, r²SCAN single point, 6 runs (10 atoms): from 11 s (50 k-points, spin-polarised) to 17 s (256 k-points, spin-polarised, light settings) on 4 vCPUs (AMD EPYC), summing to 82 s.", "Our DFT code, r²SCAN single point, 4 runs (20 atoms, 128 k-points, spin-polarised, light settings): 10 to 16 s each on 16 vCPUs (AMD EPYC), summing to 51 s.", "Our DFT code, r²SCAN relaxation (10 atoms, 256 k-points, 6 steps): 10 s on 16 vCPUs (AMD EPYC).", "Our DFT code, r²SCAN single point with band energies (10 atoms, 288 k-points, bands at 141 k-points): 9 s on 16 vCPUs (AMD EPYC).", "Our DFT code, r²SCAN single point with density of states (10 atoms, 98 k-points, 784-point k-mesh for the density of states): 15 s on 4 vCPUs (AMD EPYC).", "Our DFT code, r²SCAN+SOC single point with density of states (10 atoms, 98 k-points, 784-point k-mesh for the density of states): 12 s on 16 vCPUs (AMD EPYC).", "Together these used 29 vCPU-minutes."]}}